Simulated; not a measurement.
{"formula": "PdPt7Bi2P2", "space_group": "I4/mmm", "property": "plasma frequency and Fermi velocity", "method": {"name": "r²SCAN", "program": "The DFT code and BoltzTraP2 26.3.1", "known_error": "In our tests on 28 metals, its plasma frequencies missed the measured ones by 13% in the median and were mostly too high, most of all in the magnets Fe and FeSn, at 1.7 and 2.6 times the measured."}, "notes": ["BoltzTraP2 interpolated the bands from 4305 irreducible k-points. The sums over the Fermi surface are at 300 K, without spin–orbit coupling. The plasma frequency is Drude's, unscreened. All electrons are taken to have one mean free path λ, which isn't calculated. Correlations that make electrons heavier are left out."], "structure": {"cell": {"a": 3.927, "c": 29.247}, "sites": [["Pd", "2a", 0, 0, 0], ["Pt", "2b", 0, 0, 0.5], ["Pt", "4e", 0, 0, 0.3074], ["Pt", "8g", 0, 0.5, 0.0707], ["Bi", "4e", 0, 0, 0.21], ["P", "4e", 0, 0, 0.3853]], "relaxed_in": "r²SCAN", "starting_structure": "a calculated one from the Alexandria database"}, "values": {"plasma_frequency_eV": 4.17, "rms_fermi_velocity_1e5_m_per_s": 4.74, "resistivity_times_mean_free_path_1e-16_ohm_m2": 15.4, "lowest_plasma_frequency_eV": 2.87, "highest_plasma_frequency_eV": 4.68, "resistivity_times_mean_free_path_along_best_axis_1e-16_ohm_m2": 12.8, "resistivity_times_mean_free_path_along_worst_axis_1e-16_ohm_m2": 26.0}, "ground_state": {"method": "r²SCAN", "program": "dft", "energy_above_hull_meV_per_atom": 24, "magnetic_order": "none"}, "notes_on_the_results": {"notes": ["The plasma frequency is 4.68 eV in the ab plane and 2.87 along c, with a root mean square of 4.17. On their own k-mesh, these sums have 0.56 states per eV and atom at the Fermi level.", "The resistivity times λ is 12.8 × 10⁻¹⁶ Ω m² in the ab plane and 26.0 along c, with a harmonic mean of 15.4."]}, "run_times": {"this_property": ["r²SCAN single point with band energies (12 atoms, 200 k-points, bands at 45 k-points): 26 s on 4 vCPUs (AMD EPYC).", "r²SCAN single point with band energies, 15 runs (12 atoms, 200 k-points): from 13 s (bands at 119 k-points) to 39 s (bands at 861 k-points) on 16 vCPUs (AMD EPYC), summing to 7.7 min.", "BoltzTraP2, band interpolation and Boltzmann transport, 5 runs (12 atoms, 10 bands): from 4 s (119 irreducible k-points) to 22 s (1,596 irreducible k-points) on 4 vCPUs (Intel Xeon), summing to 45 s.", "BoltzTraP2, band interpolation and Boltzmann transport (12 atoms, 10 bands, 4,305 irreducible k-points): 83 s on 32 vCPUs (AMD EPYC).", "Together these used 2.9 vCPU-hours."]}}